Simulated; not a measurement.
{"formula": "Cr3Fe", "space_group": "Cmmm", "property": "magnetocrystalline anisotropy and orbital moments", "method": {"name": "r²SCAN with spin–orbit coupling, in the projected form, by second variation, summed by tetrahedra", "program": "dft", "known_error": "On 20 ferromagnetic metals in our tests, given their measured structures and orders, it had the measured easy direction for 16 and the anisotropy constant within a factor of two for 10, but another order can reverse its sign. r²SCAN has no unique form for spins that can tilt. On 60 random magnets with small cells, in the DFT code but with smearing, older PAW data and coarser k-meshes, the spin–orbit part in its multicollinear form, which we trust less, differed from the projected form's by a median of 21%, and had the other sign for 6. In the projected form, second variation came within 10% of self-consistent runs for 56 of the 58 of those that had both."}, "notes": ["The anisotropy is for 0 K, and includes the dipolar energy. We haven't tested the orbital moments against measurements.", "The remaining notes are on the crystal's structure and ground state.", "r²SCAN puts the magnetic metals Cr, Fe and Co too low in energy beside many of their compounds, so one that has been made can seem unstable, most of all where that element is among its competing phases.", "r²SCAN can give a metal moments that are too large, or that the real one lacks, and can choose the wrong order.", "r²SCAN's large moments on Cr made several metals' volumes over 5% too large in our tests."], "caution": "Some of these results are doubtful; see the notes after them.", "values": {"anisotropy_constant_MJ_per_m3": 0.087, "anisotropy_energy_meV_per_magnetic_atom": 0.007, "easy_axis": "a", "hard_axis": "b", "direction_is_clear_of_the_k_point_error": true, "orbital_moments_μB": {"spins along a": {"Cr1": -0.011, "Cr2": -0.013, "Fe": 0.051}, "spins along c": {"Cr1": -0.01, "Cr2": -0.009, "Fe": 0.056}}}, "structure": {"cell": {"a": 2.929, "b": 4.229, "c": 8.348}, "sites": [["Cr", "2a", 0, 0, 0], ["Cr", "4l", 0, 0.5, 0.2523], ["Fe", "2d", 0, 0, 0.5]], "relaxed_in": "r²SCAN", "starting_structure": "a calculated one from the Alexandria database"}, "ground_state": {"method": "r²SCAN", "program": "dft", "energy_above_hull_meV_per_atom": 175, "magnetic_order": "antiferromagnetic"}, "notes_on_the_results": {"notes": ["In the calculated order, spins are opposed in all of the Cr2–Fe pairs at 2.53 Å and in all of the Cr1–Cr2 pairs at 2.57 Å. An element's sites are numbered as they come in the structure. The real crystal's pattern can be another.", "Spin–orbit coupling is added to the collinear state by second variation. In r²SCAN the spin moments within atomic spheres are Cr1 ±2.53, Cr2 ±2.52, Fe ±2.86 μB. The magnetic atoms are taken to be those of Cr1, Cr2 and Fe.", "The easiest direction is a. Spins along c cost 0.0070 meV per magnetic atom more, and along b, the hardest, 0.0163. The barrier between the first two is K = 0.087 MJ/m³, to within about 0.006 from the k-points and how they are summed.", "In meV per magnetic atom, the energy along c less that along a is made of +0.0018 from spin–orbit coupling in second variation with smearing, +0.0003 from removing the smearing and +0.0049 from the dipolar fields between the atoms (without a sample's shape). Half the change in each element's spin–orbit energy is Cr +0.0275, Fe −0.0261. That splits what two elements cause together equally between them, and would add up to the first part if second order were exact.", "Orbital moments are means over a site's atoms, projected on orthogonalised (Löwdin) atomic orbitals, in second variation, and positive where parallel to the atom's spin.", "The elements' parts nearly cancel, so second variation may be far off a self-consistent result.", "The dipolar part is summed over the spin density of the run without spin–orbit coupling. It leaves out each atom's field on itself, taking an atom to be all the points that lie nearest to it.", "In its projected form, r²SCAN sees the spin density only along the direction that is being tested, so a tilt of the spins away from that direction has no exchange field.", "The finest k-mesh has 3,920 points. The directions' energies are summed on it by tetrahedra, which have no smearing but converge more slowly with the k-mesh. The density, the spin and orbital moments and the elements' shares have a Gaussian smearing of 0.1 eV. The PAW data and the cutoff, of 561 eV, are the defaults of the DFT code."]}, "run_times": {"this_property": ["r²SCAN single point (8 atoms, 490 k-points, spin-polarised): 25 s on 4 vCPUs (Intel Xeon).", "NumPy and SciPy, dipolar sum over the spin density: 3 s on 4 vCPUs (Intel Xeon).", "r²SCAN single point with force-theorem magnetic anisotropy, continued from the converged state (8 atoms, 490 k-points, 3,920-point k-mesh for the non-self-consistent bands, spin-polarised): 7.1 min on 4 vCPUs (Intel Xeon).", "Together these used 30 vCPU-minutes."]}}